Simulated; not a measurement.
{"film": "Ir", "face": "Ir(111)", "precursor": "Ir(hfac)(CO)2", "co_reactants": ["H2"], "abbreviations": {"Hhfac": "hexafluoroacetylacetone (enol), C5H2O2F6", "hfac": "hexafluoroacetylacetonate, C5HO2F6"}, "about": "A calculated cycle of thermal atomic layer deposition (ALD), in growth on one face of the film itself, so it says nothing of nucleation on another material. Its values are calculated, and use a measurement only where they say so. The precursor and the process may never have been tried, and volatility wasn't calculated. * marks an adsorbed species, (g) a gas and (s) a solid. Formulas show which atoms are joined, and no multiple bonds.", "caveat": "In rev-vdW-DF2's tests of this slab with Cl, CO and an adatom, a finer k-mesh than the energies' moved an energy of adsorption by up to 0.02 eV (1.0%), a wider cell (where the site was the same) by 0.05 eV (2.3%), and more held layers by 0.06 eV (2.9%), where the percentages are of those energies' mean size.", "series": ["Thermal ALD on Ir(111) with H2, in which the metal's precursor changes", "Thermal ALD on Ir(111) from Ir(hfac)(CO)2, in which the co-reactant changes", "Thermal ALD from Ir(hfac)(CO)2 and H2, in which the film or its face changes"], "conditions": "Ir(hfac)(CO)2 at 10 Pa for 2 s, then H2 at 100 Pa for 10 s, each followed by 5 s in vacuum.", "method": {"slab": "The slab was cut from the crystal at rev-vdW-DF2's lattice (a = 3.859 Å), and is 11.1 Å thick, with its lowest 67% of atoms held.", "dft": "Plane-wave PAW DFT in our DFT code. Each adsorbed fragment and each step was calculated alone on a slab about 11 to 14 Å wide. Learned potentials proposed poses and paths, and rev-vdW-DF2 gave the structures and the adsorbates' harmonic vibrations. r²SCAN+rVV10, optB88-vdW and RPBE are single points on those. optB88-vdW is close kin to rev-vdW-DF2, so their agreement shows little. RPBE has no dispersion, and can leave a molecule unbound on those structures, which acts as a false barrier to its landing, so its kinetics means little for bulky precursors.", "network": "The steps were listed by rule: the loss of each ligand, the scissions of small fragments, chosen transfers of H and of ligands, and the ways to volatile products. A step outside that list may be faster. A metal complex or silane that any of our cycles doses is taken only in the pose in which it lands, even where a step makes it on the face. Some have a form that is lower by 0.2 to about 2 eV, so such a step can be far too slow. A larger ligand breaks down only by the one or two routes that a rough search with the learned potential PET-MAD found easiest, and takes H in one order. That choice matters: for one Ru precursor, adding other cycles' carbon fragments cut the growth 7 to 600 times, and the precursor's own deposition thousands of times.", "rates": "Harmonic transition-state theory, on the adsorbates' own modes less a saddle's lowest, with those under 50 cm⁻¹ raised to that, and ideal gases with their full entropy. There's no tunnelling, and equivalent paths count once. Diffusion and a molecule's landing in its adsorbed state are assumed to have no barrier. An atom joins or leaves a solid, with no barrier, as a bare adatom. On a flat face a lone one usually lies well above the solid, so the last ligand may leave more easily at a real step or island. A metal atom can also do so with one of the face's O, as at a kink, and in a further run with one halogen. Either can give etching, which may or may not be real. Where DFT's layers of a compound film's own elements, or of Al or Zn, gather into islands, atoms also pass straight between those and the solids, which can speed etching as well as growth, though a step's values are a lone adatom's. Other atoms first have to leave theirs.", "simulation": "Our own mean-field rate equations, with 15 sites a nm² and nothing fitted to measurements, ran from the clean face for up to 100 cycles. Residues can go on building up for thousands, so even a growth that isn't marked as still changing may later fall, or stop. By-products never return, one with a metal, Si or B but no C or H leaves no faster than its vapour pressure in that functional allows (where it isn't also a reactant, and the calculated solids and 100 Pa of O2 can make it up; RPBE's is often many powers of ten above the others', and can give false etching), and the face keeps its structure. In a cycle, residues stay on top and block the face, and a solid that their chemical potentials favour is only noted. The precursor was also run by itself, on the steps that all its cycles on this face share, and once more with its metal's carbides, nitrides, oxides and phosphides free to grow and one atomic layer of the film within reach. Any carbon of its own can also become graphite, with no barrier, in a third such run, and in no other. In those three its own O, and its N except on a nitride, are crowded as its other fragments are. No other solid has a surface of its own, so the model can miss the growth of an oxide that ends a real window. The cycles ended sooner only where they repeated exactly, or were very slow to integrate. Any others are marked as still changing if their deposit varied by over 5% plus 0.005 atoms a nm² in the last 30, unless they swing. A swing's mean can depend on the time steps. Bare foreign adatoms that are under 1e-20 a site name no solid, unless the face also holds islands of them, or bare carbon chains.", "crowding": "A fragment's binding weakens as in DFT's layers of it, or of one with the same two or more atoms other than H, and steeply beyond the densest, which a small cell can make too sharp for a large ligand. Any other, and NH3, is raised by the layer's spreading pressure times its van der Waals footprint, and if it's volatile by at most its binding. Any attraction in DFT's layers is left out, unless single atoms gather into islands. A gas with a calculated vapour pressure counts as volatile above 1e-4 Pa, a sharp switch that can itself start or stop the growth. Only this cycle's own layers lend their curves, so another cycle on this face may crowd the same fragment differently. A molecule that may lie on top of the layer takes almost no room, so one that evaporates slowly can pile up past a layer. A metal complex's saddle is raised as its reactants are, and any other by the mean of its two sides. There are no hydrogen bonds between unlike species, so NH3 and H2O are hindered too much. In 5678 of our rev-vdW-DF2 calculations of a fragment or a saddle in a layer of another, made after this rule was chosen, the mean rise was 0.52 eV, and 0.80 eV by this rule, whose mean error was 0.50 eV (77% of the rises' mean size). 40% of those layers were of O, CO, Cl or F, and 75% on pure metals. A full layer can jam, since a step's products need their whole size in it, which can give a false lack of growth. Growth can be very sensitive to those sizes: making one residue 7% smaller cut one cycle's a hundredfold, and giving fragments that differ only in H their own sizes, in place of one, moved some onsets by over 200 K, in several functionals alike. The model also assumes that H crowds only H, that bare metal atoms crowd only each other, that a co-reactant's own O, N, halogen, Si, B, Al or Zn species crowd only each other (but for O beside a halide or oxide precursor), and that all the rest crowd each other. In DFT's layers those groups do crowd each other. The assumption stands in for a real layer's defects and for reactions on top of it, so the groups' amounts can add up to more than a real face holds. One further run has a single group. Where a layer was calculated in two cells, and its lone fragment binds more strongly in the wider one than in the narrower, that gain is left out, as is any smaller repulsion."}, "checks_against_measurements": ["This model missed our pass mark against published processes (70% of each outcome right, and temperatures within 50 K, better than guessing their median and 75% in order). So did an earlier version, whose cases guided its changes. It ran at its own doses, on flat faces, and is fitted to no case, but wasn't built blind to any. Growth counted, self-limited or not, at any temperature that the paper tried, unless one foreign solid stayed favoured. The figures are rev-vdW-DF2's. Its new cases are too few for a pass. Of 6 processes that grew the metal, it grew it in 3, but all of those are just old cases with one more dose. In 6 that grew an oxide or a nitride, it grew no metal, but nothing else either. For 7 precursors, its temperatures of decomposition were a mean 219 K from the published ones (42% of the absolute temperature; +162 K with its sign), or 120 K (23%; +40 K) if their carbon can become graphite, against 85 K for guessing their median. Many of the published ones are only upper bounds, and one is disputed. On the old cases, which are no test of the changes, it grew the metal in 19 of the 24 that did (RPBE in 4, and rev-vdW-DF2 in 2 if every adsorbate crowds every other), and wrongly in 3 of the 11 that didn't. It was off by 78 K (16%; +58 K) in 18 lowest reported temperatures of growth, against 47 K for guessing, and by 267 K (50%; +255 K) in 8 of decomposition, or 126 K (24%; +37 K) with graphite, against 86 K. Temperatures outside 50 to 650 °C count as those ends, and without graphite 9 of the 15 precursors didn't decompose below 650 °C. Most of the processes that grew the metal burn the ligands of Ru, Rh or Ir, and none confirms the model's growth from a chloride, or of a silicide or an aluminide.", "Against the tabulated enthalpies of 26 whole reactions of 12 precursors (halides, carbonyls and RuO₄), for each molecule of precursor, the mean absolute error was 1.57 eV (47% of the mean size) in rev-vdW-DF2, 1.59 (47%) in r²SCAN+rVV10, 1.94 (57%) in optB88-vdW and 1.76 (52%) in RPBE. Every one was too far uphill in every method, so the methods' spread doesn't show this error. VASP repeated three of them in all but RPBE, and was a further 0.05 to 0.36 eV uphill (2% to 13% of the error). In rev-vdW-DF2, 93 differences between them of over 0.3 eV (5.1 on average) were 15% off, and 95% had the right sign. So rev-vdW-DF2 missed our pass mark (0.5 eV and 15%). For 3 that burn two precursors' ligands, the mean absolute error was 5.53 eV (8.9% of the mean size) in rev-vdW-DF2, 4.46 (7.1%) in r²SCAN+rVV10, 5.67 (9.1%) in optB88-vdW and 4.88 (7.8%) in RPBE. So rev-vdW-DF2 missed our pass mark (the same).", "Against 15 barriers of small molecules on Ru, Rh, Ir and NiAl, derived from measurements (three are those of functionals that match molecular beams, one of them RPBE), the mean absolute error was 0.41 eV (46% of the mean size) in rev-vdW-DF2, 0.50 (55%) in r²SCAN+rVV10, 0.35 (39%) in optB88-vdW and 0.16 (18%) in RPBE. On average rev-vdW-DF2 put the 7 from the gas 0.56 eV (77%) too low, the 5 splittings on the surface 0.29 eV (31%) too low and the 3 recombinations 0.28 eV (22%) too high. In rev-vdW-DF2, 29 differences between them of over 0.2 eV (0.87 on average) were 58% off, and 86% had the right sign. So rev-vdW-DF2 missed our pass mark (0.2 eV and 25%, with differences under 50% off and 85% right in sign). RPBE met it. Trends between faces are barely tested. No measured case had a halogen, a precursor or a large ligand, or was on Mo or a silicide.", "Against 9 binding energies of H, O and small molecules on Ru, Rh and Ir, derived from measurements, the mean absolute error was 0.33 eV (29% of the mean size) in rev-vdW-DF2, 0.49 (43%) in r²SCAN+rVV10, 0.33 (29%) in optB88-vdW and 0.29 (25%) in RPBE. In rev-vdW-DF2, all of them were too strong. RPBE's error is mostly that of NH₃ and two alkanes, which it binds too weakly or not at all. In rev-vdW-DF2, 7 differences between them of over 0.2 eV (0.61 on average) were 25% off, and 100% had the right sign. So rev-vdW-DF2 missed our pass mark (0.2 eV and 25%, with differences under 50% off and 85% right in sign). Trends between faces are barely tested. No measured case had a halogen, a precursor or a large ligand, or was on Mo or a compound."], "this_network": {"fragments": 57, "steps": {"with a saddle": 81, "with an estimated top": 3, "dropped, since a fragment of theirs falls apart by itself": 1}, "layers": 12}, "how_steps_are_given": "Each functional's list is the reaction energy and the barrier (electronic, in eV), and log10 of the rate constant per second at 200, 300 and 400 °C. All are for the bare face, and count from reactants that lie apart, so crowding changes them. A rate is the constant times each reactant's coverage, and a landing's is for one site at its dose's pressure. The bonds and the prefactor are rev-vdW-DF2's, and the prefactor goes with the electronic barrier at 300 °C. The lists of fastest steps rank only scissions, chosen transfers and desorption, and not additions or most other reverse steps, which may be faster.", "cycle": {"simulation": "rev-vdW-DF2's at 300 °C", "outcome": "self-limited growth, with solid C favoured", "its last cycle's balance for each Ir atom, to two figures, without traces but with side reactions, which an endless supply of gas can make huge": "Ir(hfac)(CO)2(g) + 2.5 H2(g) → Ir(s) + 2 CF3CHO(g) + 2 CO(g) + 0.99 CH4(g)", "route": "One closed route along that cycle's net flows, for one unit of Ir. Others run beside it, so its net reaction needn't be the balance.", "net": {"reaction": "Ir(hfac)(CO)2(g) + 5/2 H2(g) → Ir(s) + 2 CF3CHO(g) + 2 CO(g) + CH4(g)", "electronic energy, and free energy at 200, 300 and 400 °C with each gas at 1 bar, in eV": {"rev-vdW-DF2": [0.93, -0.5, -0.83, -1.15], "r²SCAN+rVV10": [0.97, -0.47, -0.8, -1.12], "optB88-vdW": [1.0, -0.43, -0.76, -1.08], "RPBE": [0.49, -0.94, -1.27, -1.59]}, "agreement": "The functionals agree on the sign at 300 °C, where they differ by up to 0.51 eV, or 56% of its mean size.", "by_other_methods": {"about": "Enthalpy at 298 K, partly from measurement. The gases and the solid's free atoms are in each method, in Gaussians, with rev-vdW-DF2's vibrations. The atoms condense by their elements' measured enthalpies of sublimation (CRC Handbook, 2000), and a compound forms from its elements in rev-vdW-DF2. It has no spin–orbit coupling, whose lowering of a heavy atom would put deposition further downhill. No rate or simulation uses it. Against the tabulated enthalpies of 12 reductions of gaseous halides and oxides by H₂, the mean absolute error was 0.46 eV (20% of the mean size) in ωB97M-V, 0.55 (23%) in ωB97M(2) and 0.35 (15%) in CCSD(T). So ωB97M-V missed our pass mark (0.5 eV and 15%). On the 26 reactions by which the slabs' methods were checked, the mean absolute error was 0.72 eV (21% of the mean size) in ωB97M-V, 0.85 (25%) in ωB97M(2) and 0.32 (9.4%) in CCSD(T). On the 3 that burn ligands, the mean absolute error was 1.68 eV (2.7% of the mean size) in ωB97M-V, 1.68 (2.7%) in ωB97M(2) and 0.32 (2.1%) in CCSD(T) (on the 1 that gave a value). No scored case had Rh or Ir.", "enthalpy_at_25_°C_eV": {"CCSD(T)": 0.51, "ωB97M-V": 0.21, "ωB97M(2)": 0.95}}}, "doses": [{"dose": "Ir(hfac)(CO)2", "sum": "Ir(hfac)(CO)2(g) → Ir(s) + CC(CF3)O* + CF3CHO(g) + 2 CO(g)", "steps": [{"step": "Ir(hfac)(CO)2(g) → Ir(hfac)(CO)2*", "rev-vdW-DF2": [-2.85, 0.0, 3.6, 3.5, 3.5], "r²SCAN+rVV10": [-3.62, 0.0, 3.6, 3.5, 3.5], "optB88-vdW": [-2.84, 0.0, 3.6, 3.5, 3.5], "RPBE": [-0.07, 0.0, -2.3, -2.4, -2.4]}, {"step": "Ir(hfac)(CO)2* → Ir(hfac)(CO)* + CO*", "rev-vdW-DF2": [-0.17, 0.32, 9.6, 10.3, 10.7], "r²SCAN+rVV10": [-0.23, 0.28, 10.1, 10.6, 11.0], "optB88-vdW": [-0.2, 0.3, 9.8, 10.4, 10.8], "RPBE": [-0.38, 0.22, 10.6, 11.1, 11.4], "bonds_at_the_saddle": "Ir–C 2.92 Å", "log10_prefactor": 13.1}, {"step": "Ir(hfac)(CO)* → Ir(CO)* + hfac*", "note": "Its top is the highest of several saddles.", "rev-vdW-DF2": [0.27, 0.68, 5.7, 6.9, 7.8], "r²SCAN+rVV10": [0.24, 0.67, 5.9, 7.1, 7.9], "optB88-vdW": [0.35, 0.74, 5.1, 6.4, 7.4], "RPBE": [0.34, 0.74, 5.1, 6.4, 7.4], "bonds_at_the_saddle": "Ir–O 3.19 Å", "log10_prefactor": 13.0}, {"step": "hfac* → CHC(CF3)O* + CF3CO*", "rev-vdW-DF2": [-0.39, 0.44, 8.8, 9.6, 10.2], "r²SCAN+rVV10": [-0.33, 0.55, 7.6, 8.6, 9.3], "optB88-vdW": [-0.39, 0.38, 9.4, 10.1, 10.6], "RPBE": [-1.02, 0.1, 12.4, 12.6, 12.7], "bonds_at_the_saddle": "C–C 2.14 Å", "log10_prefactor": 13.5}, {"step": "CHC(CF3)O* → CC(CF3)O* + H*", "rev-vdW-DF2": [0.11, 0.6, 8.2, 9.1, 9.7], "r²SCAN+rVV10": [-0.02, 0.49, 9.4, 10.1, 10.5], "optB88-vdW": [0.19, 0.71, 7.1, 8.2, 8.9], "RPBE": [0.34, 0.85, 5.6, 6.9, 7.9], "bonds_at_the_saddle": "C–H 1.54 Å", "log10_prefactor": 14.4}, {"step": "CF3CO* + H* → CF3CHO*", "rev-vdW-DF2": [0.53, 0.71, 3.9, 5.3, 6.2], "r²SCAN+rVV10": [0.58, 0.8, 3.0, 4.5, 5.6], "optB88-vdW": [0.51, 0.72, 3.8, 5.2, 6.2], "RPBE": [0.7, 0.79, 3.2, 4.6, 5.7], "bonds_at_the_saddle": "C–H 1.20 Å", "log10_prefactor": 11.6}, {"step": "CF3CHO* → CF3CHO(g)", "rev-vdW-DF2": [1.14, 1.14, 7.0, 9.0, 10.3], "r²SCAN+rVV10": [1.5, 1.5, 3.2, 5.8, 7.6], "optB88-vdW": [1.15, 1.15, 6.9, 8.9, 10.2], "RPBE": [0.02, 0.02, 13.0, 13.1, 13.1], "log10_prefactor": 19.0}, {"step": "Ir(CO)* → Ir* + CO*", "rev-vdW-DF2": [0.11, 0.48, 7.4, 8.2, 8.8], "r²SCAN+rVV10": [0.08, 0.45, 7.6, 8.4, 9.0], "optB88-vdW": [0.12, 0.52, 6.9, 7.9, 8.5], "RPBE": [0.26, 0.73, 4.7, 6.0, 7.0], "bonds_at_the_saddle": "Ir–C 2.27 Å", "log10_prefactor": 12.4}, {"step": "CO* → CO(g)", "times": "2", "rev-vdW-DF2": [2.18, 2.18, -6.5, -2.7, 0.0], "r²SCAN+rVV10": [2.43, 2.43, -9.2, -4.8, -1.8], "optB88-vdW": [2.13, 2.13, -6.0, -2.3, 0.4], "RPBE": [1.8, 1.8, -2.5, 0.7, 2.9], "log10_prefactor": 16.5}, {"step": "Ir* → Ir(s)", "reaction_energy_eV": {"rev-vdW-DF2": -1.83, "r²SCAN+rVV10": -1.93, "optB88-vdW": -1.73, "RPBE": -1.72}}]}, {"dose": "H2", "sum": "CC(CF3)O* + 5/2 H2(g) → CF3CHO(g) + CH4(g)", "steps": [{"step": "CC(CF3)O* → CF3CO* + C*", "rev-vdW-DF2": [-0.12, 0.64, 6.4, 7.6, 8.4], "r²SCAN+rVV10": [-0.22, 0.62, 6.6, 7.8, 8.6], "optB88-vdW": [-0.13, 0.65, 6.3, 7.5, 8.4], "RPBE": [-0.18, 0.63, 6.5, 7.7, 8.5], "bonds_at_the_saddle": "C–C 2.04 Å", "log10_prefactor": 13.3}, {"step": "H2(g) → H2*", "times": "5/2", "rev-vdW-DF2": [-0.05, 0.0, 5.8, 5.7, 5.7], "r²SCAN+rVV10": [-0.06, 0.0, 5.8, 5.7, 5.7], "optB88-vdW": [-0.06, 0.0, 5.8, 5.7, 5.7], "RPBE": [0.02, 0.02, 5.8, 5.7, 5.7]}, {"step": "H2* → 2 H*", "times": "5/2", "rev-vdW-DF2": [-0.96, 0.06, 10.7, 10.8, 10.9], "r²SCAN+rVV10": [-1.18, 0.0, 11.3, 11.3, 11.3], "optB88-vdW": [-0.88, 0.07, 10.6, 10.7, 10.8], "RPBE": [-0.77, 0.16, 9.6, 9.9, 10.1], "bonds_at_the_saddle": "H–H 0.76 Å", "log10_prefactor": 11.3}, {"step": "CF3CO* + H* → CF3CHO*", "values": "as above"}, {"step": "CF3CHO* → CF3CHO(g)", "values": "as above"}, {"step": "C* + H* → CH*", "rev-vdW-DF2": [-0.47, 0.63, 6.5, 7.6, 8.4], "r²SCAN+rVV10": [-0.37, 0.68, 6.0, 7.2, 8.1], "optB88-vdW": [-0.5, 0.66, 6.2, 7.3, 8.2], "RPBE": [-0.54, 0.62, 6.6, 7.7, 8.5], "bonds_at_the_saddle": "C–H 1.53 Å", "log10_prefactor": 13.2}, {"step": "CH* + H* → CH2*", "rev-vdW-DF2": [0.74, 0.82, 3.5, 5.1, 6.3], "r²SCAN+rVV10": [0.85, 0.91, 2.5, 4.3, 5.6], "optB88-vdW": [0.67, 0.78, 3.9, 5.5, 6.5], "RPBE": [0.67, 0.77, 4.0, 5.5, 6.6], "bonds_at_the_saddle": "C–H 1.13 Å", "log10_prefactor": 12.3}, {"step": "CH2* + H* → CH3*", "rev-vdW-DF2": [0.09, 0.4, 8.4, 9.2, 9.7], "r²SCAN+rVV10": [0.17, 0.41, 8.4, 9.1, 9.7], "optB88-vdW": [0.0, 0.43, 8.1, 8.9, 9.5], "RPBE": [-0.06, 0.39, 8.6, 9.3, 9.8], "bonds_at_the_saddle": "C–H 1.51 Å", "log10_prefactor": 12.7}, {"step": "CH3* + H* → CH4*", "rev-vdW-DF2": [0.13, 0.71, 5.5, 6.8, 7.7], "r²SCAN+rVV10": [0.25, 0.75, 5.1, 6.5, 7.4], "optB88-vdW": [0.08, 0.77, 4.9, 6.3, 7.3], "RPBE": [-0.22, 0.69, 5.7, 7.0, 7.9], "bonds_at_the_saddle": "C–H 1.51 Å", "log10_prefactor": 13.0}, {"step": "CH4* → CH4(g)", "rev-vdW-DF2": [0.14, 0.14, 11.4, 11.5, 11.5], "r²SCAN+rVV10": [0.19, 0.19, 10.9, 11.0, 11.1], "optB88-vdW": [0.18, 0.18, 11.0, 11.1, 11.2], "RPBE": [-0.09, 0.0, 13.0, 13.1, 13.1], "log10_prefactor": 12.7}]}]}, "competing_reactions": {"fastest_steps_of_each_reactant_and_ligand": {"Ir(hfac)(CO)2*": [{"step": "Ir(hfac)(CO)2* → Ir(hfac)(CO)* + CO*", "values": "as above"}, {"step": "Ir(hfac)(CO)2* → Ir(CO)2* + hfac*", "note": "Its top is the highest of several saddles.", "rev-vdW-DF2": [0.14, 0.85, 4.2, 5.8, 6.9], "r²SCAN+rVV10": [0.12, 0.81, 4.6, 6.1, 7.2], "optB88-vdW": [0.18, 0.87, 3.9, 5.6, 6.7], "RPBE": [-0.08, 0.88, 3.9, 5.5, 6.7], "bonds_at_the_saddle": "Ir–O 2.31 Å", "log10_prefactor": 13.3}, {"step": "Ir(hfac)(CO)2* → Ir(CF3C(O)CC(CF3)O)(CO)2* + H*", "rev-vdW-DF2": [-0.1, 1.06, 3.5, 5.3, 6.6], "r²SCAN+rVV10": [-0.16, 1.05, 3.7, 5.4, 6.7], "optB88-vdW": [0.01, 1.18, 2.2, 4.2, 5.6], "RPBE": [-0.15, 1.0, 4.1, 5.8, 7.0], "bonds_at_the_saddle": "C–H 1.47 Å", "log10_prefactor": 14.6}, {"step": "Ir(hfac)(CO)2* → Ir(hfac)(CO)2(g)", "rev-vdW-DF2": [2.85, 2.85, -10.7, -5.4, -1.8], "r²SCAN+rVV10": [3.62, 3.62, -18.9, -12.2, -7.5], "optB88-vdW": [2.84, 2.84, -10.7, -5.4, -1.7], "RPBE": [0.07, 0.07, 13.0, 13.1, 13.1], "log10_prefactor": 19.6}], "H2*": [{"step": "H2* → H2(g)", "rev-vdW-DF2": [0.05, 0.05, 11.1, 11.0, 11.0], "r²SCAN+rVV10": [0.06, 0.06, 11.0, 10.9, 10.9], "optB88-vdW": [0.06, 0.06, 11.0, 10.9, 10.9], "RPBE": [-0.02, 0.0, 11.8, 11.6, 11.5], "log10_prefactor": 11.4}, {"step": "H2* → 2 H*", "values": "as above"}], "CO*": [{"step": "CO* → CO(g)", "values": "as above"}, {"step": "CO* → C* + O*", "rev-vdW-DF2": [1.25, 3.12, -20.5, -14.8, -10.8], "r²SCAN+rVV10": [1.18, 3.24, -21.8, -15.9, -11.8], "optB88-vdW": [1.36, 3.23, -21.7, -15.8, -11.7], "RPBE": [1.66, 3.49, -24.5, -18.1, -13.6], "bonds_at_the_saddle": "C–O 1.82 Å", "log10_prefactor": 12.6}], "hfac*": [{"step": "hfac* → CHC(CF3)O* + CF3CO*", "values": "as above"}, {"step": "hfac* → CF3C(O)CC(CF3)O* + H*", "rev-vdW-DF2": [-0.09, 0.68, 7.6, 8.6, 9.4], "r²SCAN+rVV10": [-0.07, 0.7, 7.4, 8.5, 9.3], "optB88-vdW": [-0.1, 0.78, 6.6, 7.8, 8.6], "RPBE": [-0.44, 0.65, 7.9, 8.9, 9.6], "bonds_at_the_saddle": "C–H 1.54 Å", "log10_prefactor": 14.6}]}, "the_precursor_alone": {"about": "One dose and purge of the precursor on the clean face at 400 °C, in rev-vdW-DF2's simulation.", "gases_given_off_less_taken_up_per_nm2": {"CO(g)": 6.2, "Ir(hfac)(CO)2(g)": -3.1, "CF3CHO(g)": 2.1, "H2(g)": 0.48, "CO2(g)": 0.32, "HF(g)": 0.11, "O2(g)": 0.1}, "left_on_each_nm2": {"CF*": 4.5, "CF3C(O)CC(CF3)O*": 1.1, "O*": 0.77, "CC(CF3)O*": 0.41, "CF3CO*": 0.15}, "one_of_its_routes": "Ir(hfac)(CO)2(g) → Ir(s) + CF3C(O)CC(CF3)O* + 2 CO(g) + 1/2 H2(g)", "steps": [{"step": "Ir(hfac)(CO)2(g) → Ir(hfac)(CO)2*", "values": "as above"}, {"step": "Ir(hfac)(CO)2* → Ir(hfac)(CO)* + CO*", "values": "as above"}, {"step": "Ir(hfac)(CO)* → Ir(CO)* + hfac*", "values": "as above"}, {"step": "hfac* → CF3C(O)CC(CF3)O* + H*", "values": "as above"}, {"step": "Ir(CO)* → Ir* + CO*", "values": "as above"}, {"step": "CO* → CO(g)", "times": "2", "values": "as above"}, {"step": "2 H* → H2*", "times": "1/2", "rev-vdW-DF2": [0.96, 1.01, 4.0, 6.0, 7.3], "r²SCAN+rVV10": [1.18, 1.19, 2.2, 4.4, 6.0], "optB88-vdW": [0.88, 0.95, 4.7, 6.5, 7.8], "RPBE": [0.77, 0.93, 4.9, 6.7, 7.9], "bonds_at_the_saddle": "H–H 0.76 Å", "log10_prefactor": 14.9}, {"step": "H2* → H2(g)", "times": "1/2", "values": "as above"}, {"step": "Ir* → Ir(s)", "values": "as above"}]}, "by_thermodynamics": {"about": "Each reactant's most favourable overall reaction by itself or with the film, whatever its rate, among the calculated solids and this network's gases, by rev-vdW-DF2's free energy at 300 °C.", "Ir(hfac)(CO)2": {"reaction": "Ir(hfac)(CO)2(g) → 5/6 IrF6(s) + 1/6 Ir(s) + 5 C(s) + 2 CO2(g) + HF(g)", "electronic energy, and free energy at 200, 300 and 400 °C with each gas at 1 bar, in eV": {"rev-vdW-DF2": [-0.59, -1.8, -2.03, -2.26], "r²SCAN+rVV10": [-0.62, -1.82, -2.05, -2.28], "optB88-vdW": [-0.9, -2.1, -2.33, -2.56], "RPBE": [0.02, -1.19, -1.42, -1.65]}, "agreement": "The functionals agree on the sign at 300 °C, where they differ by up to 0.91 eV, or 46% of its mean size."}, "H2": "none"}, "decomposition_in_the_gas": {"method": "Single points in Gaussian bases in our DFT code, on PBE0-D3(BJ) structures, for the single steps that a search with the learned potential OrbMol-v2 found likeliest. Saddles have transition-state theory's rates, and bonds that break without one a ceiling, from rejoining at every collision. The rates are for 10 Pa of the vapour in 100 Pa of N2, and are forward ones alone, so less is lost where the products rejoin. Surfaces, chains and routes of several steps aren't counted, and can be far faster. Against 5 measured rates of silanes' and aluminium alkyls' eliminations at high pressure, the rates were off by a mean factor of 18.1 in ωB97M-V, 19.8 in PBE0-D3(BJ) and 86.0 in r²SCAN-D4. As free-energy barriers, in ωB97M-V, 8 differences between them of over 0.2 eV (0.68 on average) were 29% off, and 100% had the right sign. So ωB97M-V missed our pass mark (tenfold, with differences under 50% off and 85% right in sign). No transition metal's rate was checked, nor the slowing at low pressure. These rates aren't in the simulation.", "Ir(hfac)(CO)2": {"fastest_at_400_°C": "Ir(hfac)(CO)2 → Ir(hfac)(CO) + CO", "log10 of a ceiling on the calculated channels' forward rate per second at 200, 300 and 400 °C": {"ωB97M-V": [-11.9, -6.6, -2.9], "PBE0-D3(BJ)": [-14.6, -9.0, -4.9], "r²SCAN-D4": [-12.3, -7.7, -4.5], "ωB97M(2)": [-13.8, -8.2, -4.3], "CCSD(T)": [-13.0, -7.5, -3.6]}}, "H2": {"fastest_at_400_°C": "H2 → 2 H", "log10 of a ceiling on the calculated channels' forward rate per second at 200, 300 and 400 °C": {"ωB97M-V": [-39.8, -31.6, -25.8], "PBE0-D3(BJ)": [-38.0, -30.1, -24.5], "r²SCAN-D4": [-39.4, -31.3, -25.6], "ωB97M(2)": [-39.8, -31.6, -25.8], "CCSD(T)": [-40.2, -31.9, -26.1]}}}}, "simulated_growth": {"about": "Simulated every 25 °C. Growth is the metal's atoms a nm² in the last cycle, and counts from 0.15. It's unlimited, as in chemical vapour deposition, if it's over 30 or if a dose of the precursor by itself still deposits over a quarter as much after 200 to 1,900 s of it, on the shared steps, which lack any traps or routes that this cycle's add. That deposit may then still be changing, by tenfold or more. What one reactant deposits otherwise is named at about that share, and etching is a net loss of the metal. Such rates assume an endless supply of gas. Self-limited growth needn't be saturated, since the cycle may clear the residues that stop a reactant by itself. A window is where growth is self-limited, the metal's share of the deposit is within 9 at.% of the film's, the precursor doesn't go on depositing with its residues, and no foreign solid is named. One is named only if it's favoured at the end of every dose (in unlimited growth, of the precursor's), among the elements and the incomplete set of compounds, nearly all binary, that were calculated. The face also has to hold over one atom a nm² of each of its foreign elements, even if only in whole ligands, so a solid may be favoured within a window too. Of several, the one that gains most for each of its atoms is named, though another may be more stable. All four functionals put every checked deposition from a halide, a carbonyl or RuO4 too far uphill, by about half of its enthalpy's mean size, so a lack of growth, or etching, may be false even where they agree.", "doubt": "The precursor's carbon has no sink in the model's main runs, so any that stays shuts the face, and limits the growth by assumption. A lack of deposition by the precursor alone, or a window's upper end, is therefore no sign that it's stable. In the other limit, if its carbon can also become graphite with no barrier, which may be too easy, the precursor alone still stops up to 650 °C in rev-vdW-DF2. Other residues, or fragments that don't reach bare C, can still shut the face, so that is no sign of stability either.", "rev-vdW-DF2": {"outcomes": {"50 to 150 °C": "no growth of Ir, with solid C favoured", "175 to 650 °C": "self-limited growth, with solid C favoured"}, "°C": [100, 150, 200, 250, 300, 350, 400], "Ir in a cycle": [0, 0.07, 0.72, 1.8, 2.0, 2.2, 2.3], "Ir from the precursor alone, with no sink for its carbon": [0, 0.011, 0, 0, 0, 0, 0], "Ir from the precursor alone, if its residues can form solids, and its carbon graphite, with no barrier": [0, 0.013, 0, 0, 0, 0, 0], "C left in broken ligands by its first dose": [6.0, 6.3, 6.9, 11, 12, 12, 11], "at_150_°C_where_the_cycles_give_no_growth": {"left_on_each_nm2": {"CO*": 7.7}, "most_limiting_step": "CO* → CO(g), in the dose and purge of Ir(hfac)(CO)2. Its barrier on the bare face is 2.18 eV. Made ten times faster both ways, it raises the growth a few cycles later from 0.07 to 0.21, the most of 16 tried that pile up no residue. Over the last 20 of 200 more cycles the mean growth is 0.21 with that haste, and 0.07 without."}}, "r²SCAN+rVV10": {"outcomes": {"50 °C": "no growth of Ir", "75 to 175 °C": "no growth of Ir, with solid C favoured", "200 to 650 °C": "self-limited growth"}, "°C": [100, 150, 200, 250, 300, 350, 400], "Ir in a cycle": [0, 0.028, 0.36, 2.2, 3.0, 3.2, 3.3], "Ir from the precursor alone, with no sink for its carbon": [0, 0, 0, 0, 0, 0, 0], "Ir from the precursor alone, if its residues can form solids, and its carbon graphite, with no barrier": [0, 0, 0.0057, 0, 0, 0, 0], "C left in broken ligands by its first dose": [6.8, 6.3, 6.6, 8.8, 12, 12, 12], "at_175_°C_where_the_cycles_give_no_growth": {"left_on_each_nm2": {"CO*": 8.6, "H*": 0.14, "CH*": 0.12}, "most_limiting_step": "CO* → CO(g), in the dose and purge of Ir(hfac)(CO)2. Its barrier on the bare face is 2.43 eV. Made ten times faster both ways, it raises the growth a few cycles later from 0.13 to 0.38, the most of 14 tried that pile up no residue. Over the last 20 of 200 more cycles the mean growth is 0.38 with that haste, and 0.13 without."}}, "optB88-vdW": {"outcomes": {"50 to 150 °C": "no growth of Ir, with solid C favoured", "175 to 550 °C": "self-limited growth, with solid C favoured", "575 to 650 °C": "self-limited growth"}, "°C": [100, 150, 200, 250, 300, 350, 400], "Ir in a cycle": [0, 0.091, 1.1, 1.9, 2.1, 2.2, 2.3], "Ir from the precursor alone, with no sink for its carbon": [0, 0.016, 0, 0, 0, 0, 0], "Ir from the precursor alone, if its residues can form solids, and its carbon graphite, with no barrier": [0, 0.018, 0, 0, 0, 0, 0], "C left in broken ligands by its first dose": [6.4, 6.5, 7.6, 12, 13, 13, 12], "at_150_°C_where_the_cycles_give_no_growth": {"left_on_each_nm2": {"CO*": 7.5}, "most_limiting_step": "CO* → CO(g), in the dose and purge of Ir(hfac)(CO)2. Its barrier on the bare face is 2.13 eV. Made ten times faster both ways, it raises the growth a few cycles later from 0.091 to 0.31, the most of 13 tried that pile up no residue. Over the last 20 of 200 more cycles the mean growth is 0.31 with that haste, and 0.091 without."}}, "RPBE": {"outcomes": {"50 to 650 °C": "no growth of Ir"}, "°C": [100, 150, 200, 250, 300, 350, 400], "Ir in a cycle": [0, 0, 0, 0, 0, 0, 0], "Ir from the precursor alone, with no sink for its carbon": [0, 0, 0, 0, 0, 0, 0], "Ir from the precursor alone, if its residues can form solids, and its carbon graphite, with no barrier": [0, 0, 0, 0, 0, 0, 0], "C left in broken ligands by its first dose": [0, 0, 0, 0, 0, 0, 0], "at_400_°C_where_the_cycles_give_no_growth": {"left_on_each_nm2": {"C*": 0.21}}}, "rev-vdW-DF2, if every adsorbate crowds every other": {"50 to 150 °C": "no growth of Ir, with solid C favoured", "175 to 650 °C": "self-limited growth, with solid C favoured"}}, "one_simulated_cycle": {"about": "Cycle 27 of rev-vdW-DF2's simulation at 300 °C, on each nm². Only the largest amounts are given.", "doses": [{"dose": "Ir(hfac)(CO)2", "gases_given_off_less_taken_up": {"CO(g)": 4.0, "Ir(hfac)(CO)2(g)": -2.0, "H2(g)": 0.5, "CF3CHO(g)": 0.43}, "left_after_its_purge": {"CC(CF3)O*": 3.5, "CH*": 0.79, "C*": 0.084}}, {"dose": "H2", "gases_given_off_less_taken_up": {"H2(g)": -5.4, "CF3CHO(g)": 3.5, "CH4(g)": 2.0, "C2H4(g)": 0.005}, "left_after_its_purge": {"C*": 2.3, "CH*": 0.28}}]}, "simulated_window_up_to_400_°C": {"rev-vdW-DF2": "none", "r²SCAN+rVV10": "200 to 400 °C", "optB88-vdW": "none", "RPBE": "none", "agreement": "The functionals disagree on whether there is one.", "rev-vdW-DF2, if every adsorbate crowds every other": "none", "what the precursor's own deposition leaves of each window if its carbon can also become graphite with no barrier": {"r²SCAN+rVV10": "200 to 400 °C"}, "self-limited growth, without the window's other conditions": {"rev-vdW-DF2": "175 to 400 °C", "r²SCAN+rVV10": "200 to 400 °C", "optB88-vdW": "175 to 400 °C", "RPBE": "none"}}}